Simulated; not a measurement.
{"formula": "LiMg3Rh2", "space_group": "P-3m1", "property": "plasma frequency and Fermi velocity", "method": {"name": "r²SCAN", "program": "The DFT code and BoltzTraP2 26.3.1", "known_error": "In our tests on 28 metals, its plasma frequencies missed the measured ones by 13% in the median and were mostly too high, most of all in the magnets Fe and FeSn, at 1.7 and 2.6 times the measured."}, "notes": ["BoltzTraP2 interpolated the bands from 2234 irreducible k-points. The sums over the Fermi surface are at 300 K, without spin–orbit coupling. The plasma frequency is Drude's, unscreened. All electrons are taken to have one mean free path λ, which isn't calculated. Correlations that make electrons heavier are left out."], "structure": {"cell": {"a": 4.443, "c": 10.859}, "sites": [["Li", "2d", "1/3", "2/3", 0.1689], ["Mg", "2c", 0, 0, 0.2577], ["Mg", "2d", "1/3", "2/3", 0.4224], ["Mg", "2d", "1/3", "2/3", 0.9146], ["Rh", "1a", 0, 0, 0], ["Rh", "1b", 0, 0, 0.5], ["Rh", "2d", "1/3", "2/3", 0.6685]], "relaxed_in": "r²SCAN", "starting_structure": "a calculated one from the Alexandria database"}, "values": {"plasma_frequency_eV": 4.26, "rms_fermi_velocity_1e5_m_per_s": 5.73, "resistivity_times_mean_free_path_1e-16_ohm_m2": 16.5, "lowest_plasma_frequency_eV": 4.02, "highest_plasma_frequency_eV": 4.37, "resistivity_times_mean_free_path_along_best_axis_1e-16_ohm_m2": 16.0, "resistivity_times_mean_free_path_along_worst_axis_1e-16_ohm_m2": 17.7}, "ground_state": {"method": "r²SCAN", "program": "dft", "energy_above_hull_meV_per_atom": 22, "magnetic_order": "none"}, "notes_on_the_results": {"notes": ["The plasma frequency is 4.37 eV in the ab plane and 4.02 along c, with a root mean square of 4.26. On their own k-mesh, these sums have 0.33 states per eV and atom at the Fermi level.", "The resistivity times λ is 16.0 × 10⁻¹⁶ Ω m² in the ab plane and 17.7 along c, with a harmonic mean of 16.5."]}, "run_times": {"this_property": ["r²SCAN single point with band energies (12 atoms, 243 k-points, bands at 60 k-points): 18 s on 4 vCPUs (Intel Xeon).", "r²SCAN single point with band energies, 9 runs (12 atoms, 243 k-points): from 9 s (bands at 119 k-points) to 37 s (bands at 1,117 k-points) on 16 vCPUs (Intel Xeon), summing to 2.9 min.", "BoltzTraP2, band interpolation and Boltzmann transport, 5 runs (12 atoms, 7 bands): from 7 s (119 irreducible k-points) to 48 s (2,234 irreducible k-points) on 4 vCPUs (AMD EPYC), summing to 84 s.", "Together these used 54 vCPU-minutes."]}}